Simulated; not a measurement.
{"material": "amorphous Zr₀.₉Mg₀.₁O₁.₉ on 4H-SiC", "family": "amorphous insulators on GaN and silicon carbide", "design": {"channel": "4H-SiC", "host": "Zr", "guest": "Mg", "share": 0.1, "nitrogen": 0}, "what": "one periodic stack of amorphous Zr₀.₉Mg₀.₁O₁.₉ and 4H-SiC(0001), with two interfaces", "formula": "Mg3Zr29C120H24O73Si120", "method": "Quenched from the melt with the learned potential PET-MAD, and partly relaxed in r²SCAN with the channel's inner planes held. The barriers use this stack's line-up, HSE06 edges for the channel, and dielectric-dependent PBE0 edges for the vibrating glass. The channel is two mirrored halves, whose backs are capped with hydrogen and face each other across a gap.", "check_against_measurements": {"summary": "Barriers for holes were compared with 18 photoemission values from three groups, mostly of simple oxides on GaN. A change of insulator within one group's values was 0.63 eV off, against 1.03 eV for predicting no change, but among the metal oxides alone it was hardly better than predicting no change. Barriers for electrons failed the same check (1.6 eV off, no better than no change), and oxynitrides, the interface's own dipole and the other properties are unchecked.", "properties": {"barrier for holes": {"bar": "missed, with an error in a change of 0.63 eV, where 0.5 was allowed and predicting no change gives 1.03", "least_change_taken_as_resolved": "0.65 eV"}}, "failed": {"barrier for electrons": "an error in a change of 1.63 eV, against a bar of 0.50 and 1.60 for predicting no change"}}, "known_limit": "Against 12 measured cases on GaN and SiC, ten of this method's conduction edges were within about 0.8 eV, as often high as low. MgO's was about 3 eV too low, and that of an oxide of Al and Ti 1.5 eV too high. So a change in the barrier for electrons between insulators was no better than predicting none.", "caveats": ["By our own rule, a cell is partly crystallised if its cations' strongest Bragg peak is over half a perfect crystal's. Glassy ones have 0.15 to 0.4 of it, and some lie between.", "The hybrid's gaps of these glasses can miss those of real films by about 2 eV either way. Silica's is 9.9 eV against a measured 8.9 (Afanas'ev and Stesmans, 2000), and MgO's barriers on GaN are 2.3 eV for holes and 0.1 for electrons, against a measured 1.2 and 2.8 (Supardan and colleagues, 2019)."], "quench_ps": 13.8, "partly_crystallised": false, "strongest_bragg_peak_of_the_cations": 0.307, "barriers_ev": {"electrons": 0.788, "holes": 1.596}, "r2scan_gap_at_one_k_point_ev": 1.073, "largest_force_left_ev_angstrom": 0.07, "structure_from_learned_potential": {"lattice_angstrom": [[9.228, 5.328, 0.0], [-9.228, 5.328, 0.0], [0.0, 0.0, 43.564]], "sites_fractional": [["Si", 0.0032, 0.498, 0.6306], ["Si", 0.1654, 0.8301, 0.6289], ["Si", 0.0015, 0.0004, 0.6278], ["Si", 0.167, 0.3315, 0.6283], ["Si", 0.3327, 0.6644, 0.6296], ["Si", 0.3316, 0.1633, 0.6298], ["Si", 0.5024, 0.5056, 0.6303], ["Si", 0.6675, 0.8339, 0.6299], ["Si", 0.4978, 0.9984, 0.6293], ["Si", 0.6669, 0.3329, 0.6215], ["Si", 0.8339, 0.6727, 0.6312], ["Si", 0.8352, 0.1667, 0.6278], ["C", 0.1661, 0.6644, 0.6149], ["C", 0.3316, 0.998, 0.6146], ["C", 0.1688, 0.1669, 0.6141], ["C", 0.3348, 0.4995, 0.6148], ["C", 0.4998, 0.8326, 0.6154], ["C", 0.4996, 0.3347, 0.6159], ["C", 0.6679, 0.6672, 0.615], ["C", 0.8331, 0.9993, 0.6143], ["C", 0.6661, 0.1655, 0.6141], ["C", 0.8353, 0.5023, 0.617], ["C", 1.0, 0.8315, 0.6143], ["C", 0.0013, 0.334, 0.6141], ["Si", 0.1668, 0.6662, 0.5715], ["Si", 0.3321, 0.999, 0.5714], ["Si", 0.1669, 0.1664, 0.5711], ["Si", 0.3338, 0.5004, 0.5715], ["Si", 0.4995, 0.8328, 0.5718], ["Si", 0.4992, 0.3337, 0.571], ["Si", 0.6669, 0.6672, 0.5717], ["Si", 0.8332, 0.9995, 0.5712], ["Si", 0.6663, 0.1659, 0.5704], ["Si", 0.8346, 0.5014, 0.5713], ["Si", 0.9998, 0.8329, 0.5713], ["Si", 0.0009, 0.3339, 0.5712], ["C", 0.1667, 0.5, 0.5569], ["C", 0.3333, 0.8333, 0.5569], ["C", 0.1667, 1.0, 0.5569], ["C", 0.3333, 0.3333, 0.5569], ["C", 0.5, 0.6667, 0.5569], ["C", 0.5, 0.1667, 0.5569], ["C", 0.6667, 0.5, 0.5569], ["C", 0.8333, 0.8333, 0.5569], ["C", 0.6667, 1.0, 0.5569], ["C", 0.8333, 0.3333, 0.5569], ["C", 0.0, 0.6667, 0.5569], ["C", 0.0, 0.1667, 0.5569], ["Si", 0.1667, 0.5, 0.5135], ["Si", 0.3333, 0.8333, 0.5135], ["Si", 0.1667, 1.0, 0.5135], ["Si", 0.3333, 0.3333, 0.5135], ["Si", 0.5, 0.6667, 0.5135], ["Si", 0.5, 0.1667, 0.5135], ["Si", 0.6667, 0.5, 0.5135], ["Si", 0.8333, 0.8333, 0.5135], ["Si", 0.6667, 1.0, 0.5135], ["Si", 0.8333, 0.3333, 0.5135], ["Si", 0.0, 0.6667, 0.5135], ["Si", 0.0, 0.1667, 0.5135], ["C", 0.1667, 0.6667, 0.499], ["C", 0.3333, 0.0, 0.499], ["C", 0.1667, 0.1667, 0.499], ["C", 0.3333, 0.5, 0.499], ["C", 0.5, 0.8333, 0.499], ["C", 0.5, 0.3333, 0.499], ["C", 0.6667, 0.6667, 0.499], ["C", 0.8333, 0.0, 0.499], ["C", 0.6667, 0.1667, 0.499], ["C", 0.8333, 0.5, 0.499], ["C", 0.0, 0.8333, 0.499], ["C", 0.0, 0.3333, 0.499], ["Si", 0.1667, 0.6667, 0.4557], ["Si", 0.3333, 0.0, 0.4557], ["Si", 0.1667, 0.1667, 0.4557], ["Si", 0.3333, 0.5, 0.4557], ["Si", 0.5, 0.8333, 0.4557], ["Si", 0.5, 0.3333, 0.4557], ["Si", 0.6667, 0.6667, 0.4557], ["Si", 0.8333, 0.0, 0.4557], ["Si", 0.6667, 0.1667, 0.4557], ["Si", 0.8333, 0.5, 0.4557], ["Si", 0.0, 0.8333, 0.4557], ["Si", 0.0, 0.3333, 0.4557], ["C", 1.0, 0.5, 0.4413], ["C", 0.1667, 0.8333, 0.4413], ["C", 0.0, 0.0, 0.4413], ["C", 0.1667, 0.3333, 0.4413], ["C", 0.3333, 0.6667, 0.4413], ["C", 0.3333, 0.1667, 0.4413], ["C", 0.5, 0.5, 0.4413], ["C", 0.6667, 0.8333, 0.4413], ["C", 0.5, 1.0, 0.4413], ["C", 0.6667, 0.3333, 0.4413], ["C", 0.8333, 0.6667, 0.4413], ["C", 0.8333, 0.1667, 0.4413], ["Si", 1.0, 0.5, 0.3979], ["Si", 0.1667, 0.8333, 0.3979], ["Si", 0.0, 0.0, 0.3979], ["Si", 0.1667, 0.3333, 0.3979], ["Si", 0.3333, 0.6667, 0.3979], ["Si", 0.3333, 0.1667, 0.3979], ["Si", 0.5, 0.5, 0.3979], ["Si", 0.6667, 0.8333, 0.3979], ["Si", 0.5, 1.0, 0.3979], ["Si", 0.6667, 0.3333, 0.3979], ["Si", 0.8333, 0.6667, 0.3979], ["Si", 0.8333, 0.1667, 0.3979], ["C", 0.1667, 0.6667, 0.3834], ["C", 0.3333, 0.0, 0.3834], ["C", 0.1667, 0.1667, 0.3834], ["C", 0.3333, 0.5, 0.3834], ["C", 0.5, 0.8333, 0.3834], ["C", 0.5, 0.3333, 0.3834], ["C", 0.6667, 0.6667, 0.3834], ["C", 0.8333, 0.0, 0.3834], ["C", 0.6667, 0.1667, 0.3834], ["C", 0.8333, 0.5, 0.3834], ["C", 0.0, 0.8333, 0.3834], ["C", 0.0, 0.3333, 0.3834], ["H", 0.1667, 0.6667, 0.3588], ["H", 0.3333, 0.0, 0.3588], ["H", 0.1667, 0.1667, 0.3588], ["H", 0.3333, 0.5, 0.3588], ["H", 0.5, 0.8333, 0.3588], ["H", 0.5, 0.3333, 0.3588], ["H", 0.6667, 0.6667, 0.3588], ["H", 0.8333, 0.0, 0.3588], ["H", 0.6667, 0.1667, 0.3588], ["H", 0.8333, 0.5, 0.3588], ["H", 0.0, 0.8333, 0.3588], ["H", 0.0, 0.3333, 0.3588], ["Si", 0.0023, 0.5038, 0.9983], ["Si", 0.1633, 0.8333, 0.9982], ["Si", 0.0025, 0.0086, 0.0003], ["Si", 0.1667, 0.3366, 0.9985], ["Si", 0.3311, 0.6719, 0.9983], ["Si", 0.3329, 0.1687, 0.9984], ["Si", 0.4985, 0.4969, 0.9998], ["Si", 0.6624, 0.8328, 0.0009], ["Si", 0.5012, 0.0075, 0.0013], ["Si", 0.67, 0.3358, 0.999], ["Si", 0.8322, 0.6726, 0.9989], ["Si", 0.8341, 0.1706, 0.0], ["C", 0.166, 0.6696, 0.0138], ["C", 0.3296, 0.0006, 0.0134], ["C", 0.1693, 0.1723, 0.0142], ["C", 0.3336, 0.5041, 0.0127], ["C", 0.4978, 0.8362, 0.0144], ["C", 0.501, 0.3328, 0.014], ["C", 0.6643, 0.6664, 0.0143], ["C", 0.8317, 0.0012, 0.0138], ["C", 0.6689, 0.1713, 0.015], ["C", 0.8351, 0.505, 0.0127], ["C", 0.9999, 0.8377, 0.0136], ["C", 0.0014, 0.3372, 0.0138], ["Si", 0.1666, 0.6673, 0.0573], ["Si", 0.332, 0.9999, 0.0573], ["Si", 0.1675, 0.1679, 0.0575], ["Si", 0.3332, 0.5008, 0.057], ["Si", 0.4992, 0.8334, 0.0578], ["Si", 0.5002, 0.3329, 0.0574], ["Si", 0.6663, 0.6663, 0.0577], ["Si", 0.833, 0.0002, 0.0576], ["Si", 0.6672, 0.1678, 0.058], ["Si", 0.8337, 0.5009, 0.057], ["Si", 0.0002, 0.8339, 0.0573], ["Si", 0.0005, 0.3343, 0.0573], ["C", 0.1667, 0.5, 0.0721], ["C", 0.3333, 0.8333, 0.0721], ["C", 0.1667, 1.0, 0.0721], ["C", 0.3333, 0.3333, 0.0721], ["C", 0.5, 0.6667, 0.0721], ["C", 0.5, 0.1667, 0.0721], ["C", 0.6667, 0.5, 0.0721], ["C", 0.8333, 0.8333, 0.0721], ["C", 0.6667, 1.0, 0.0721], ["C", 0.8333, 0.3333, 0.0721], ["C", 0.0, 0.6667, 0.0721], ["C", 0.0, 0.1667, 0.0721], ["Si", 0.1667, 0.5, 0.1156], ["Si", 0.3333, 0.8333, 0.1156], ["Si", 0.1667, 1.0, 0.1156], ["Si", 0.3333, 0.3333, 0.1156], ["Si", 0.5, 0.6667, 0.1156], ["Si", 0.5, 0.1667, 0.1156], ["Si", 0.6667, 0.5, 0.1156], ["Si", 0.8333, 0.8333, 0.1156], ["Si", 0.6667, 1.0, 0.1156], ["Si", 0.8333, 0.3333, 0.1156], ["Si", 0.0, 0.6667, 0.1156], ["Si", 0.0, 0.1667, 0.1156], ["C", 0.1667, 0.6667, 0.1301], ["C", 0.3333, 0.0, 0.1301], ["C", 0.1667, 0.1667, 0.1301], ["C", 0.3333, 0.5, 0.1301], ["C", 0.5, 0.8333, 0.1301], ["C", 0.5, 0.3333, 0.1301], ["C", 0.6667, 0.6667, 0.1301], ["C", 0.8333, 0.0, 0.1301], ["C", 0.6667, 0.1667, 0.1301], ["C", 0.8333, 0.5, 0.1301], ["C", 0.0, 0.8333, 0.1301], ["C", 0.0, 0.3333, 0.1301], ["Si", 0.1667, 0.6667, 0.1734], ["Si", 0.3333, 0.0, 0.1734], ["Si", 0.1667, 0.1667, 0.1734], ["Si", 0.3333, 0.5, 0.1734], ["Si", 0.5, 0.8333, 0.1734], ["Si", 0.5, 0.3333, 0.1734], ["Si", 0.6667, 0.6667, 0.1734], ["Si", 0.8333, 0.0, 0.1734], ["Si", 0.6667, 0.1667, 0.1734], ["Si", 0.8333, 0.5, 0.1734], ["Si", 0.0, 0.8333, 0.1734], ["Si", 0.0, 0.3333, 0.1734], ["C", 1.0, 0.5, 0.1877], ["C", 0.1667, 0.8333, 0.1877], ["C", 0.0, 0.0, 0.1877], ["C", 0.1667, 0.3333, 0.1877], ["C", 0.3333, 0.6667, 0.1877], ["C", 0.3333, 0.1667, 0.1877], ["C", 0.5, 0.5, 0.1877], ["C", 0.6667, 0.8333, 0.1877], ["C", 0.5, 1.0, 0.1877], ["C", 0.6667, 0.3333, 0.1877], ["C", 0.8333, 0.6667, 0.1877], ["C", 0.8333, 0.1667, 0.1877], ["Si", 1.0, 0.5, 0.2312], ["Si", 0.1667, 0.8333, 0.2312], ["Si", 0.0, 0.0, 0.2312], ["Si", 0.1667, 0.3333, 0.2312], ["Si", 0.3333, 0.6667, 0.2312], ["Si", 0.3333, 0.1667, 0.2312], ["Si", 0.5, 0.5, 0.2312], ["Si", 0.6667, 0.8333, 0.2312], ["Si", 0.5, 1.0, 0.2312], ["Si", 0.6667, 0.3333, 0.2312], ["Si", 0.8333, 0.6667, 0.2312], ["Si", 0.8333, 0.1667, 0.2312], ["C", 0.1667, 0.6667, 0.2457], ["C", 0.3333, 0.0, 0.2457], ["C", 0.1667, 0.1667, 0.2457], ["C", 0.3333, 0.5, 0.2457], ["C", 0.5, 0.8333, 0.2457], ["C", 0.5, 0.3333, 0.2457], ["C", 0.6667, 0.6667, 0.2457], ["C", 0.8333, 0.0, 0.2457], ["C", 0.6667, 0.1667, 0.2457], ["C", 0.8333, 0.5, 0.2457], ["C", 0.0, 0.8333, 0.2457], ["C", 0.0, 0.3333, 0.2457], ["H", 0.1667, 0.6667, 0.2702], ["H", 0.3333, 0.0, 0.2702], ["H", 0.1667, 0.1667, 0.2702], ["H", 0.3333, 0.5, 0.2702], ["H", 0.5, 0.8333, 0.2702], ["H", 0.5, 0.3333, 0.2702], ["H", 0.6667, 0.6667, 0.2702], ["H", 0.8333, 0.0, 0.2702], ["H", 0.6667, 0.1667, 0.2702], ["H", 0.8333, 0.5, 0.2702], ["H", 0.0, 0.8333, 0.2702], ["H", 0.0, 0.3333, 0.2702], ["O", 0.0132, 0.0249, 0.9627], ["O", 0.3379, 0.8289, 0.9086], ["Zr", 0.0752, 0.7255, 0.8354], ["O", 0.1913, 0.993, 0.7217], ["O", 0.8931, 0.082, 0.8409], ["O", 0.4039, 0.6015, 0.8458], ["Zr", 0.3492, 0.0602, 0.8174], ["O", 0.8299, 0.3101, 0.8398], ["Zr", 0.5053, 0.2971, 0.9305], ["O", 0.5378, 0.1992, 0.7249], ["O", 0.3336, 0.8461, 0.7202], ["O", 0.0358, 0.0321, 0.9014], ["O", 0.83, 0.2314, 0.7312], ["Zr", 0.3274, 0.4492, 0.6983], ["O", 0.021, 0.7318, 0.9053], ["O", 0.5844, 0.8045, 0.7939], ["O", 0.3195, 0.6505, 0.6671], ["O", 0.3086, 0.8606, 0.8378], ["O", 0.56, 0.1702, 0.8324], ["O", 0.9408, 0.2141, 0.8974], ["O", 0.3265, 0.6894, 0.9603], ["O", 0.1562, 0.6279, 0.875], ["O", 0.675, 0.331, 0.961], ["Zr", 0.6085, 0.6737, 0.8246], ["Zr", 0.4627, 0.7966, 0.7598], ["O", 0.0367, 0.7368, 0.7872], ["O", 0.1094, 0.9339, 0.8326], ["O", 0.1516, 0.3341, 0.836], ["O", 0.5301, 0.2869, 0.786], ["O", 0.226, 0.0529, 0.7797], ["Zr", 0.9941, 0.8682, 0.9336], ["O", 0.0337, 0.6967, 0.7251], ["O", 0.8588, 0.8126, 0.7276], ["Zr", 0.1338, 0.6523, 0.9266], ["O", 0.5942, 0.9238, 0.8557], ["O", 0.5089, 0.0194, 0.964], ["O", 0.9376, 0.9859, 0.7815], ["O", 0.0092, 0.9968, 0.6646], ["O", 0.1585, 0.8181, 0.6672], ["Mg", 0.6796, 0.2415, 0.7569], ["O", 0.0092, 0.4966, 0.6682], ["O", 0.6961, 0.5925, 0.7919], ["O", 0.2528, 0.6485, 0.7666], ["O", 0.143, 0.8205, 0.9597], ["Zr", 0.6607, 0.7225, 0.7058], ["Zr", 0.7073, 0.0974, 0.8283], ["Zr", 0.0689, 0.1024, 0.8166], ["Zr", 0.6251, 0.6513, 0.9318], ["O", 0.0004, 0.1269, 0.72], ["O", 0.6679, 0.8256, 0.6669], ["O", 0.2035, 0.4158, 0.8921], ["O", 0.401, 0.9432, 0.7784], ["O", 0.2943, 0.2066, 0.8336], ["Mg", 0.1587, 0.1443, 0.7478], ["O", 0.5007, 0.5146, 0.6682], ["O", 0.1662, 0.3283, 0.6659], ["O", 0.8355, 0.1741, 0.6644], ["O", 0.8649, 0.5802, 0.8458], ["Zr", 0.6965, 0.4004, 0.8216], ["O", 0.8381, 0.1792, 0.9629], ["O", 0.7606, 0.799, 0.8518], ["O", 0.6396, 0.8151, 0.9631], ["O", 0.6923, 0.0121, 0.9122], ["O", 0.8098, 0.4365, 0.7768], ["Zr", 0.8196, 0.9661, 0.8832], ["O", 0.1034, 0.2608, 0.7786], ["Zr", 0.1975, 0.4656, 0.7946], ["O", 0.9183, 0.4429, 0.9026], ["O", 0.0918, 0.5394, 0.8213], ["Zr", 0.3463, 0.3837, 0.8604], ["Zr", 0.1334, 0.2402, 0.9204], ["O", 0.8274, 0.6939, 0.9611], ["Zr", 0.3998, 0.0606, 0.6989], ["O", 0.5029, 0.4847, 0.9619], ["Mg", 0.8303, 0.5672, 0.8909], ["Zr", 0.0319, 0.4097, 0.8648], ["Zr", 0.8345, 0.0485, 0.7529], ["Zr", 0.0105, 0.8623, 0.6955], ["O", 0.0141, 0.5134, 0.9607], ["O", 0.6557, 0.8906, 0.7314], ["O", 0.332, 0.3197, 0.7303], ["Zr", 0.3899, 0.7657, 0.8679], ["O", 0.3389, 0.1743, 0.9608], ["O", 0.3343, 0.2774, 0.9012], ["O", 0.6368, 0.4949, 0.9084], ["O", 0.5012, 0.0121, 0.6658], ["O", 0.6635, 0.5427, 0.7311], ["Zr", 0.5081, 0.8744, 0.936], ["Zr", 0.4996, 0.4243, 0.7616], ["O", 0.1535, 0.4677, 0.7149], ["O", 0.8395, 0.691, 0.6686], ["Zr", 0.1753, 0.6562, 0.6988], ["O", 0.4569, 0.6274, 0.7247], ["O", 0.3424, 0.1654, 0.6667], ["Zr", 0.9689, 0.2771, 0.6989], ["O", 0.5972, 0.21, 0.9065], ["O", 0.4022, 0.502, 0.7884], ["O", 0.5087, 0.711, 0.9058], ["Zr", 0.7839, 0.2405, 0.9244], ["O", 0.5559, 0.4597, 0.8428], ["Zr", 0.8515, 0.6241, 0.7599], ["O", 0.1661, 0.3353, 0.9609], ["O", 0.8062, 0.7991, 0.91], ["O", 0.7196, 0.1066, 0.7828], ["Zr", 0.2055, 0.8648, 0.7584]]}, "structure_after_r2scan": {"lattice_angstrom": [[9.228, 5.328, 0.0], [-9.228, 5.328, 0.0], [0.0, 0.0, 43.564]], "sites_fractional": [["Si", 0.0027, 0.4972, 0.6309], ["Si", 0.1663, 0.8301, 0.6291], ["Si", 0.0017, 0.0002, 0.6282], ["Si", 0.1656, 0.3303, 0.6282], ["Si", 0.3338, 0.6648, 0.6297], ["Si", 0.3319, 0.1635, 0.63], ["Si", 0.5015, 0.5031, 0.6302], ["Si", 0.6666, 0.8326, 0.6303], ["Si", 0.4978, 0.9977, 0.6295], ["Si", 0.6665, 0.332, 0.6219], ["Si", 0.8325, 0.6711, 0.6314], ["Si", 0.8349, 0.1658, 0.6284], ["C", 0.1662, 0.6641, 0.6151], ["C", 0.3318, 0.998, 0.6148], ["C", 0.1684, 0.1663, 0.6142], ["C", 0.3342, 0.4987, 0.6149], ["C", 0.5002, 0.8325, 0.6154], ["C", 0.4995, 0.3337, 0.6155], ["C", 0.667, 0.6661, 0.6152], ["C", 0.8329, 0.9985, 0.6148], ["C", 0.6661, 0.1649, 0.6143], ["C", 0.835, 0.5017, 0.6171], ["C", 1.0, 0.831, 0.6148], ["C", 0.0002, 0.3332, 0.6142], ["Si", 0.1668, 0.666, 0.5717], ["Si", 0.3321, 0.9989, 0.5716], ["Si", 0.1668, 0.1661, 0.5713], ["Si", 0.3338, 0.5003, 0.5716], ["Si", 0.4996, 0.8327, 0.5719], ["Si", 0.4992, 0.3334, 0.5709], ["Si", 0.6668, 0.667, 0.5718], ["Si", 0.8333, 0.9994, 0.5715], ["Si", 0.6663, 0.1657, 0.5705], ["Si", 0.8343, 0.5011, 0.5713], ["Si", 0.9997, 0.8328, 0.5716], ["Si", 0.0007, 0.3337, 0.5713], ["C", 0.1667, 0.5, 0.5569], ["C", 0.3333, 0.8333, 0.5569], ["C", 0.1667, 1.0, 0.5569], ["C", 0.3333, 0.3333, 0.5569], ["C", 0.5, 0.6667, 0.5569], ["C", 0.5, 0.1667, 0.5569], ["C", 0.6667, 0.5, 0.5569], ["C", 0.8333, 0.8333, 0.5569], ["C", 0.6667, 1.0, 0.5569], ["C", 0.8333, 0.3333, 0.5569], ["C", 0.0, 0.6667, 0.5569], ["C", 0.0, 0.1667, 0.5569], ["Si", 0.1667, 0.5, 0.5135], ["Si", 0.3333, 0.8333, 0.5135], ["Si", 0.1667, 1.0, 0.5135], ["Si", 0.3333, 0.3333, 0.5135], ["Si", 0.5, 0.6667, 0.5135], ["Si", 0.5, 0.1667, 0.5135], ["Si", 0.6667, 0.5, 0.5135], ["Si", 0.8333, 0.8333, 0.5135], ["Si", 0.6667, 1.0, 0.5135], ["Si", 0.8333, 0.3333, 0.5135], ["Si", 0.0, 0.6667, 0.5135], ["Si", 0.0, 0.1667, 0.5135], ["C", 0.1667, 0.6667, 0.499], ["C", 0.3333, 0.0, 0.499], ["C", 0.1667, 0.1667, 0.499], ["C", 0.3333, 0.5, 0.499], ["C", 0.5, 0.8333, 0.499], ["C", 0.5, 0.3333, 0.499], ["C", 0.6667, 0.6667, 0.499], ["C", 0.8333, 0.0, 0.499], ["C", 0.6667, 0.1667, 0.499], ["C", 0.8333, 0.5, 0.499], ["C", 0.0, 0.8333, 0.499], ["C", 0.0, 0.3333, 0.499], ["Si", 0.1667, 0.6667, 0.4557], ["Si", 0.3333, 0.0, 0.4557], ["Si", 0.1667, 0.1667, 0.4557], ["Si", 0.3333, 0.5, 0.4557], ["Si", 0.5, 0.8333, 0.4557], ["Si", 0.5, 0.3333, 0.4557], ["Si", 0.6667, 0.6667, 0.4557], ["Si", 0.8333, 0.0, 0.4557], ["Si", 0.6667, 0.1667, 0.4557], ["Si", 0.8333, 0.5, 0.4557], ["Si", 0.0, 0.8333, 0.4557], ["Si", 0.0, 0.3333, 0.4557], ["C", 1.0, 0.5, 0.4413], ["C", 0.1667, 0.8333, 0.4413], ["C", 0.0, 0.0, 0.4413], ["C", 0.1667, 0.3333, 0.4413], ["C", 0.3333, 0.6667, 0.4413], ["C", 0.3333, 0.1667, 0.4413], ["C", 0.5, 0.5, 0.4413], ["C", 0.6667, 0.8333, 0.4413], ["C", 0.5, 1.0, 0.4413], ["C", 0.6667, 0.3333, 0.4413], ["C", 0.8333, 0.6667, 0.4413], ["C", 0.8333, 0.1667, 0.4413], ["Si", 1.0, 0.5, 0.3979], ["Si", 0.1667, 0.8333, 0.3979], ["Si", 0.0, 0.0, 0.3979], ["Si", 0.1667, 0.3333, 0.3979], ["Si", 0.3333, 0.6667, 0.3979], ["Si", 0.3333, 0.1667, 0.3979], ["Si", 0.5, 0.5, 0.3979], ["Si", 0.6667, 0.8333, 0.3979], ["Si", 0.5, 1.0, 0.3979], ["Si", 0.6667, 0.3333, 0.3979], ["Si", 0.8333, 0.6667, 0.3979], ["Si", 0.8333, 0.1667, 0.3979], ["C", 0.1667, 0.6667, 0.3834], ["C", 0.3333, 0.0, 0.3834], ["C", 0.1667, 0.1667, 0.3834], ["C", 0.3333, 0.5, 0.3834], ["C", 0.5, 0.8333, 0.3834], ["C", 0.5, 0.3333, 0.3834], ["C", 0.6667, 0.6667, 0.3834], ["C", 0.8333, 0.0, 0.3834], ["C", 0.6667, 0.1667, 0.3834], ["C", 0.8333, 0.5, 0.3834], ["C", 0.0, 0.8333, 0.3834], ["C", 0.0, 0.3333, 0.3834], ["H", 0.1667, 0.6667, 0.3588], ["H", 0.3333, 0.0, 0.3588], ["H", 0.1667, 0.1667, 0.3588], ["H", 0.3333, 0.5, 0.3588], ["H", 0.5, 0.8333, 0.3588], ["H", 0.5, 0.3333, 0.3588], ["H", 0.6667, 0.6667, 0.3588], ["H", 0.8333, 0.0, 0.3588], ["H", 0.6667, 0.1667, 0.3588], ["H", 0.8333, 0.5, 0.3588], ["H", 0.0, 0.8333, 0.3588], ["H", 0.0, 0.3333, 0.3588], ["Si", 0.0017, 0.5014, 0.999], ["Si", 0.1631, 0.831, 0.9987], ["Si", 0.0022, 0.0057, 0.0004], ["Si", 0.1658, 0.3334, 0.9991], ["Si", 0.33, 0.6689, 0.9991], ["Si", 0.3326, 0.1662, 0.9996], ["Si", 0.4982, 0.4947, 0.0006], ["Si", 0.661, 0.8293, 0.0013], ["Si", 0.5012, 0.0046, 0.0018], ["Si", 0.6694, 0.333, 0.9997], ["Si", 0.8314, 0.67, 0.9995], ["Si", 0.8342, 0.1687, 0.0005], ["C", 0.1653, 0.6675, 0.0142], ["C", 0.3299, 0.9982, 0.0138], ["C", 0.1682, 0.1695, 0.0146], ["C", 0.3331, 0.5017, 0.013], ["C", 0.4973, 0.834, 0.0148], ["C", 0.5008, 0.3309, 0.0146], ["C", 0.6639, 0.6642, 0.0148], ["C", 0.8312, 0.9987, 0.0137], ["C", 0.6686, 0.1688, 0.0153], ["C", 0.8345, 0.5028, 0.013], ["C", 0.9996, 0.8355, 0.0138], ["C", 0.0011, 0.3352, 0.0142], ["Si", 0.1664, 0.6669, 0.0575], ["Si", 0.332, 0.9992, 0.0574], ["Si", 0.1672, 0.1674, 0.0576], ["Si", 0.333, 0.5003, 0.0571], ["Si", 0.4991, 0.833, 0.0579], ["Si", 0.5002, 0.3326, 0.0577], ["Si", 0.6662, 0.6659, 0.0579], ["Si", 0.8329, 0.9996, 0.0575], ["Si", 0.6672, 0.1673, 0.0581], ["Si", 0.8336, 0.5005, 0.0571], ["Si", 0.0001, 0.8336, 0.0574], ["Si", 0.0004, 0.3339, 0.0575], ["C", 0.1667, 0.5, 0.0721], ["C", 0.3333, 0.8333, 0.0721], ["C", 0.1667, 1.0, 0.0721], ["C", 0.3333, 0.3333, 0.0721], ["C", 0.5, 0.6667, 0.0721], ["C", 0.5, 0.1667, 0.0721], ["C", 0.6667, 0.5, 0.0721], ["C", 0.8333, 0.8333, 0.0721], ["C", 0.6667, 1.0, 0.0721], ["C", 0.8333, 0.3333, 0.0721], ["C", 0.0, 0.6667, 0.0721], ["C", 0.0, 0.1667, 0.0721], ["Si", 0.1667, 0.5, 0.1156], ["Si", 0.3333, 0.8333, 0.1156], ["Si", 0.1667, 1.0, 0.1156], ["Si", 0.3333, 0.3333, 0.1156], ["Si", 0.5, 0.6667, 0.1156], ["Si", 0.5, 0.1667, 0.1156], ["Si", 0.6667, 0.5, 0.1156], ["Si", 0.8333, 0.8333, 0.1156], ["Si", 0.6667, 1.0, 0.1156], ["Si", 0.8333, 0.3333, 0.1156], ["Si", 0.0, 0.6667, 0.1156], ["Si", 0.0, 0.1667, 0.1156], ["C", 0.1667, 0.6667, 0.1301], ["C", 0.3333, 0.0, 0.1301], ["C", 0.1667, 0.1667, 0.1301], ["C", 0.3333, 0.5, 0.1301], ["C", 0.5, 0.8333, 0.1301], ["C", 0.5, 0.3333, 0.1301], ["C", 0.6667, 0.6667, 0.1301], ["C", 0.8333, 0.0, 0.1301], ["C", 0.6667, 0.1667, 0.1301], ["C", 0.8333, 0.5, 0.1301], ["C", 0.0, 0.8333, 0.1301], ["C", 0.0, 0.3333, 0.1301], ["Si", 0.1667, 0.6667, 0.1734], ["Si", 0.3333, 0.0, 0.1734], ["Si", 0.1667, 0.1667, 0.1734], ["Si", 0.3333, 0.5, 0.1734], ["Si", 0.5, 0.8333, 0.1734], ["Si", 0.5, 0.3333, 0.1734], ["Si", 0.6667, 0.6667, 0.1734], ["Si", 0.8333, 0.0, 0.1734], ["Si", 0.6667, 0.1667, 0.1734], ["Si", 0.8333, 0.5, 0.1734], ["Si", 0.0, 0.8333, 0.1734], ["Si", 0.0, 0.3333, 0.1734], ["C", 1.0, 0.5, 0.1877], ["C", 0.1667, 0.8333, 0.1877], ["C", 0.0, 0.0, 0.1877], ["C", 0.1667, 0.3333, 0.1877], ["C", 0.3333, 0.6667, 0.1877], ["C", 0.3333, 0.1667, 0.1877], ["C", 0.5, 0.5, 0.1877], ["C", 0.6667, 0.8333, 0.1877], ["C", 0.5, 1.0, 0.1877], ["C", 0.6667, 0.3333, 0.1877], ["C", 0.8333, 0.6667, 0.1877], ["C", 0.8333, 0.1667, 0.1877], ["Si", 1.0, 0.5, 0.2312], ["Si", 0.1667, 0.8333, 0.2312], ["Si", 0.0, 0.0, 0.2312], ["Si", 0.1667, 0.3333, 0.2312], ["Si", 0.3333, 0.6667, 0.2312], ["Si", 0.3333, 0.1667, 0.2312], ["Si", 0.5, 0.5, 0.2312], ["Si", 0.6667, 0.8333, 0.2312], ["Si", 0.5, 1.0, 0.2312], ["Si", 0.6667, 0.3333, 0.2312], ["Si", 0.8333, 0.6667, 0.2312], ["Si", 0.8333, 0.1667, 0.2312], ["C", 0.1667, 0.6667, 0.2457], ["C", 0.3333, 0.0, 0.2457], ["C", 0.1667, 0.1667, 0.2457], ["C", 0.3333, 0.5, 0.2457], ["C", 0.5, 0.8333, 0.2457], ["C", 0.5, 0.3333, 0.2457], ["C", 0.6667, 0.6667, 0.2457], ["C", 0.8333, 0.0, 0.2457], ["C", 0.6667, 0.1667, 0.2457], ["C", 0.8333, 0.5, 0.2457], ["C", 0.0, 0.8333, 0.2457], ["C", 0.0, 0.3333, 0.2457], ["H", 0.1667, 0.6667, 0.2702], ["H", 0.3333, 0.0, 0.2702], ["H", 0.1667, 0.1667, 0.2702], ["H", 0.3333, 0.5, 0.2702], ["H", 0.5, 0.8333, 0.2702], ["H", 0.5, 0.3333, 0.2702], ["H", 0.6667, 0.6667, 0.2702], ["H", 0.8333, 0.0, 0.2702], ["H", 0.6667, 0.1667, 0.2702], ["H", 0.8333, 0.5, 0.2702], ["H", 0.0, 0.8333, 0.2702], ["H", 0.0, 0.3333, 0.2702], ["O", 0.0147, 0.0196, 0.9628], ["O", 0.3369, 0.819, 0.9083], ["Zr", 0.0772, 0.7069, 0.8371], ["O", 0.1868, 0.9897, 0.7225], ["O", 0.8885, 0.0552, 0.8394], ["O", 0.3958, 0.5762, 0.8445], ["Zr", 0.3417, 0.0358, 0.82], ["O", 0.8253, 0.2774, 0.8385], ["Zr", 0.5031, 0.2879, 0.9321], ["O", 0.5346, 0.1879, 0.7245], ["O", 0.3314, 0.8432, 0.722], ["O", 0.0372, 0.022, 0.9017], ["O", 0.8251, 0.2186, 0.7302], ["Zr", 0.3237, 0.4268, 0.6988], ["O", 0.0107, 0.7135, 0.9067], ["O", 0.5874, 0.8073, 0.8025], ["O", 0.3241, 0.6545, 0.6672], ["O", 0.3094, 0.8415, 0.8395], ["O", 0.5587, 0.1455, 0.83], ["O", 0.9349, 0.1966, 0.8972], ["O", 0.3241, 0.6853, 0.9612], ["O", 0.1544, 0.6123, 0.8768], ["O", 0.6729, 0.325, 0.9619], ["Zr", 0.615, 0.6471, 0.8248], ["Zr", 0.4819, 0.8148, 0.7663], ["O", 0.0495, 0.7232, 0.7881], ["O", 0.1075, 0.9141, 0.8344], ["O", 0.1486, 0.3092, 0.8395], ["O", 0.5461, 0.2903, 0.784], ["O", 0.2183, 0.0406, 0.7821], ["Zr", 0.9944, 0.8611, 0.9336], ["O", 0.0347, 0.6939, 0.7257], ["O", 0.859, 0.8396, 0.7241], ["Zr", 0.1336, 0.6439, 0.9273], ["O", 0.5977, 0.9202, 0.8594], ["O", 0.51, 0.0137, 0.9644], ["O", 0.9483, 0.0091, 0.7784], ["O", 0.0109, 0.9973, 0.6651], ["O", 0.163, 0.8202, 0.6676], ["Mg", 0.673, 0.2214, 0.7568], ["O", 0.0092, 0.4954, 0.6687], ["O", 0.7242, 0.5864, 0.7939], ["O", 0.2856, 0.6453, 0.7713], ["O", 0.1434, 0.8168, 0.9602], ["Zr", 0.6598, 0.7056, 0.704], ["Zr", 0.7011, 0.0605, 0.8251], ["Zr", 0.0785, 0.0994, 0.8168], ["Zr", 0.6241, 0.6431, 0.9325], ["O", 0.0182, 0.1475, 0.7195], ["O", 0.6639, 0.8212, 0.6673], ["O", 0.1995, 0.4024, 0.8938], ["O", 0.3933, 0.9394, 0.781], ["O", 0.297, 0.1882, 0.8367], ["Mg", 0.1593, 0.1419, 0.7497], ["O", 0.5003, 0.5065, 0.6682], ["O", 0.1609, 0.3255, 0.6656], ["O", 0.8344, 0.1726, 0.6651], ["O", 0.8693, 0.5529, 0.847], ["Zr", 0.6971, 0.3736, 0.822], ["O", 0.8412, 0.1785, 0.9634], ["O", 0.7479, 0.7735, 0.8548], ["O", 0.6322, 0.8044, 0.9638], ["O", 0.692, 0.9993, 0.9147], ["O", 0.8224, 0.4082, 0.7784], ["Zr", 0.8142, 0.9553, 0.8835], ["O", 0.1555, 0.2743, 0.7825], ["Zr", 0.2345, 0.4721, 0.8002], ["O", 0.9096, 0.4218, 0.9027], ["O", 0.0999, 0.5233, 0.8233], ["Zr", 0.346, 0.3639, 0.8629], ["Zr", 0.1264, 0.2266, 0.9219], ["O", 0.8254, 0.6895, 0.9619], ["Zr", 0.3944, 0.0553, 0.6984], ["O", 0.5033, 0.4803, 0.9628], ["Mg", 0.8251, 0.5468, 0.8912], ["Zr", 0.0251, 0.3904, 0.8655], ["Zr", 0.8314, 0.0304, 0.7465], ["Zr", 0.0098, 0.8606, 0.6952], ["O", 0.0143, 0.5106, 0.9614], ["O", 0.6359, 0.8595, 0.7323], ["O", 0.3375, 0.3002, 0.7297], ["Zr", 0.392, 0.7469, 0.8692], ["O", 0.3385, 0.169, 0.9622], ["O", 0.3305, 0.2652, 0.9038], ["O", 0.6352, 0.4862, 0.9095], ["O", 0.4988, 0.0082, 0.6662], ["O", 0.6938, 0.5439, 0.7319], ["Zr", 0.5028, 0.8654, 0.9368], ["Zr", 0.5105, 0.4218, 0.7584], ["O", 0.1628, 0.4722, 0.7152], ["O", 0.8359, 0.6867, 0.6691], ["Zr", 0.1835, 0.6584, 0.6984], ["O", 0.4677, 0.5865, 0.7252], ["O", 0.3422, 0.1685, 0.667], ["Zr", 0.9711, 0.2862, 0.6983], ["O", 0.5878, 0.1944, 0.9079], ["O", 0.4418, 0.5094, 0.789], ["O", 0.5012, 0.6977, 0.9062], ["Zr", 0.776, 0.2237, 0.9247], ["O", 0.5594, 0.4391, 0.8445], ["Zr", 0.865, 0.5926, 0.7622], ["O", 0.1651, 0.3299, 0.9616], ["O", 0.803, 0.7994, 0.9124], ["O", 0.6919, 0.0615, 0.7777], ["Zr", 0.2035, 0.8641, 0.7585]]}, "definitions": "The barrier for holes is the channel's valence edge less the insulator's, and that for electrons is the insulator's conduction edge less the channel's. By our own rule, the glass's valence edge passes over one filled level for every 20 anions, which in oxides usually puts it 0.2 to 0.7 eV under the highest, and with nitrogen can put it further. Its conduction edge passes over up to as many empty levels that are spread over fewer than ten atoms.", "run_times": ["r²SCAN and HSE06 on the channel's crystal (8 atoms): 8 s on 16 vCPUs (Intel Xeon).", "melt, quench and vibrations of the glass with PET-MAD, 6 runs (104 atoms): 2,527 to 2,628 s each on 4 vCPUs (AMD EPYC).", "r²SCAN relaxation of the glass in the DFT code, 6 runs (104 atoms): 164 to 568 s each on 16 vCPUs (AMD EPYC).", "levels of the glass in the DFT code, once with HSE06 and twice with dielectric-dependent PBE0, 6 runs (104 atoms): 197 to 679 s each on 16 vCPUs (AMD EPYC, Intel Xeon).", "melt and quench of the insulator on the channel with PET-MAD, 10 runs (273 atoms): 1,093 to 2,692 s each on 16 vCPUs (AMD EPYC).", "r²SCAN relaxation of the stack in the DFT code, 10 runs (369 atoms): 146 to 376 s each on 16 vCPUs (AMD EPYC, Intel Xeon)."]}